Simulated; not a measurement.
{"formula": "Ba2Ta15O32", "space_group": "R-3", "property": "lattice thermal conductivity", "of": {"temperature_K": 300}, "method": {"name": "the phonons' Boltzmann equation with three-phonon, four-phonon and isotope scattering but none by electrons, and wave-like tunnelling between branches, on forces from r²SCAN", "program": "The DFT code, phono3py 4.13 and FourPhonon 1.3, with our own scripts for the force constants", "known_error": "In our test on six metals, against the lattice's part in published calculations that have the electrons' scattering, three came within 15% and three were about 2 to 4 times too high, and four carbides and nitrides that we checked for their high values were 4 to 9 times too high."}, "notes": ["The conductivity is a mean over directions, for the perfect lattice as it is at 0 K, whether or not that survives to this temperature.", "The force constants were fitted to the forces in 48 randomly displaced supercells, without the long-range forces of Born charges, which need a gap.", "In r²SCAN the crystal has no gap, or one of under 0.1 eV. Heat that electrons carry, which is most of a good metal's, is left out, and so is their scattering of phonons. In our test, InAs, InSb and black phosphorus, whose calculated gaps are under 0.1 eV, came within 13% of their measured conductivities. Cu, TiC and θ-TaN came within 15% of the lattice's part in published calculations that have that scattering, but W was 4 times as high. Al was about 2 to 3.5 times as high as published even without it. TiN, HfN, TaC and NbC, which were checked for their high values, were 4 to 9 times as high as published lattice parts.", "The strongest bonds set the cubic forces' share, which says little of a loosely held atom.", "The carriers' medians are weighted by the heat that each mode carries, and that of the free path needn't be the product of the other two. These medians follow whichever modes still carry the heat, so more scattering can raise them.", "Branches are counted from the lowest at each wavevector.", "The phonons' mesh has 75 wavevectors, and a listed mode's share of the heat is that of all its equivalent wavevectors together. The modes nearest Γ also stand for the longer waves that the mesh misses, so their shares, and those of the lowest frequencies, depend on the mesh.", "Tunnelling between branches is in the conductivity, and is left out of the shares of the heat and of the medians.", "The grains' walls are taken to scatter every phonon. The values by axis within one grain have the bulk crystal's tunnelling.", "An element's sites are numbered in the order in which the structure lists them.", "The heat capacity and the diffusivity too are the vibrations' alone.", "The supercells' electrons are smeared by 0.2 eV, which weakens any anomaly that comes from the Fermi surface.", "Wavevectors q are in the reciprocal axes of the conventional cell.", "The values leave out spin–orbit coupling."], "structure": {"cell": {"a": 7.8, "c": 35.605}, "sites": [["Ba", "6c", 0, 0, 0.3603], ["Ta", "3a", 0, 0, 0], ["Ta", "6c", 0, 0, 0.1389], ["Ta", "18f", 0.0233, 0.2147, 0.5324], ["Ta", "18f", 0.0696, 0.4741, 0.401], ["O", "6c", 0, 0, 0.2377], ["O", "18f", 0.0104, 0.2146, 0.0317], ["O", "18f", 0.0297, 0.2352, 0.4314], ["O", "18f", 0.0589, 0.2337, 0.293], ["O", "18f", 0.06, 0.2364, 0.8958], ["O", "18f", 0.0724, 0.2381, 0.1668]], "relaxed_in": "r²SCAN", "starting_structure": "a measured one from the Crystallography Open Database"}, "values": {"conductivity_W_per_m_K": 2.3, "conductivity_by_axis_W_per_m_K": {"a": 2.5, "b": 2.5, "c": 2.0}, "isotopically_pure_conductivity_W_per_m_K": 2.3, "conductivity_in_100_nm_grains_W_per_m_K": 1.7, "conductivity_by_axis_within_one_100_nm_grain_W_per_m_K": {"a": 1.9, "b": 1.9, "c": 1.4}, "frequency_below_which_heat_is_carried_in_100_nm_grains_cm-1": {"50%": 49, "90%": 180}, "percent_of_heat_by_the_lowest_three_branches_in_100_nm_grains": 52, "lattice_thermal_diffusivity_mm2_per_s": 0.91, "isochoric_heat_capacity_MJ_per_m3_K": 2.51, "heat_carriers": {"median_free_path_nm": 28, "median_speed_km_per_s": 1.9, "median_lifetime_ps": 14, "percent_of_heat_capacity_that_carries_half_the_heat": 0.56}, "frequency_below_which_heat_is_carried_cm-1": {"50%": 44, "90%": 153}, "percent_of_heat_by_frequency_cm-1": {"0 to 50": 62, "50 to 75": 14, "75 to 100": 7, "100 to 125": 3, "125 to 150": 3, "150 to 175": 2, "175 to 200": 3, "200 to 225": 1, "over 225": 4}, "percent_of_heat_by_branch": {"1": 24, "2": 27, "3": 12, "4": 2, "5": 1, "6": 1, "7 to 147": 33}, "modes_that_carry_the_most_heat": [{"branch": 2, "at": "q = (1/5, 0, 0)", "equivalent_wavevectors": 6, "frequency_cm-1": 30, "speed_km_per_s": 2.9, "lifetime_ps": 24, "percent_of_heat": 9.8}, {"branch": 3, "at": "q = (0, 0, 1)", "equivalent_wavevectors": 2, "frequency_cm-1": 41, "speed_km_per_s": 3.8, "lifetime_ps": 26, "percent_of_heat": 7.1}, {"branch": 1, "at": "q = (1/5, 0, 0)", "equivalent_wavevectors": 6, "frequency_cm-1": 27, "speed_km_per_s": 2.6, "lifetime_ps": 20, "percent_of_heat": 6.7}, {"branch": 1, "at": "q = (1/5, 0, 1)", "equivalent_wavevectors": 6, "frequency_cm-1": 33, "speed_km_per_s": 1.9, "lifetime_ps": 38, "percent_of_heat": 6.3}, {"branch": 2, "at": "q = (0, 1/5, 1)", "equivalent_wavevectors": 6, "frequency_cm-1": 39, "speed_km_per_s": 2.5, "lifetime_ps": 23, "percent_of_heat": 6.2}, {"branch": 1, "at": "q = (0, 1/5, 1)", "equivalent_wavevectors": 6, "frequency_cm-1": 33, "speed_km_per_s": 1.9, "lifetime_ps": 30, "percent_of_heat": 4.7}, {"branch": 2, "at": "q = (1/5, 0, 1)", "equivalent_wavevectors": 6, "frequency_cm-1": 36, "speed_km_per_s": 2.1, "lifetime_ps": 22, "percent_of_heat": 4.4}, {"branch": 3, "at": "q = (1/5, 0, 0)", "equivalent_wavevectors": 6, "frequency_cm-1": 48, "speed_km_per_s": 2.8, "lifetime_ps": 10, "percent_of_heat": 3.9}], "heat_capacity_weighted_anharmonic_linewidth_percent_of_frequency": 1.8, "cubic_forces_at_classical_thermal_displacements_percent_of_harmonic": 15, "four_phonon_percent_of_heat_carrying_phonons_scattering": 5, "tunnelling_percent_of_conductivity": 16}, "ground_state": {"method": "r²SCAN", "program": "dft", "energy_above_hull_meV_per_atom": 0, "magnetic_order": "none"}, "notes_on_the_results": {"notes": ["The conductivity would be 5% higher without four-phonon scattering, and unchanged in the relaxation-time approximation.", "Our own correction for the longest sound waves, which phono3py's mesh samples poorly, gives 19% of the conductivity.", "Tunnelling isn't calculated again for the mean values without four-phonon scattering, with one isotope of each element and in grains, but is held at 0.37 W/(m K).", "By the fitted force constants, the lowest optical mode at Γ is 51 cm⁻¹, moving the atoms mostly perpendicular to c, with 51% of its kinetic energy on Ta (28% on Ta4 and 19% on Ta1) and 45% on Ba; and the lowest mode of the waves that double the cell, at q = (0, 0, 3/2), is 33 cm⁻¹, moving the atoms mostly perpendicular to c, with 82% of its kinetic energy on Ta (42% on Ta3 and 25% on Ta4) and 13% on O. Under 40 cm⁻¹ the fit can be off by tens of cm⁻¹, and can hide a weak instability.", "A separate calculation of its harmonic spectrum, by frozen waves, found no imaginary mode at its own wavevectors.", "The remaining notes are on the crystal's structure and ground state.", "The ground state's Fermi level lies less than 0.1 eV above a gap of about 1.4 eV, with 1 electron between them for every 49 atoms."]}, "run_times": {"this_property": ["Drawing of randomly displaced supercells: 5 s on 4 vCPUs (Intel Xeon).", "r²SCAN single point, 52 runs: from 54 s (147 atoms, 2×2×2 k-mesh) to 7.5 min (245 atoms, 18 k-points) on 16 vCPUs (AMD EPYC), summing to 3.0 h.", "phono3py and FourPhonon, phonon Boltzmann transport with three-phonon scattering and randomly sampled four-phonon processes, after a fit of force constants to given forces (49 atoms, 75 three-phonon q-points): 9.3 min on 16 vCPUs (Intel Xeon).", "Together these used 51 vCPU-hours."]}}